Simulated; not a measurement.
{"formula": "Ir2S3", "space_group": "Pbcn", "property": "point defect", "of": {"defect": "Pm on Ir's site"}, "method": {"name": "DD-RSH-CAM supercell at one k-point, with the atoms held where r²SCAN left them after a search in PBEsol, and corrected for its size, with the 4f electrons of Pm held in the core, as many as Pm³⁺ has", "program": "VASP 6.6.1, with our DFT code for the band gap and the permittivities, our DFT code for the step to the valence-band top, and pydefect 0.10.1 for the correction", "known_error": "This sort of defect wasn't checked systematically, but donors' levels deeper than 0.1 eV were 0.4 eV from measured ones on average, and anion vacancies' 0.2 eV; any level at which the 4f shell of Pm gains or loses an electron is missing, and so is any charge that needs one. Any check of this hybrid's levels against measurement, here or in the notes, used r²SCAN's step from the supercell's highest filled level to the valence-band top. None was repeated with the hybrid's own step, which is used here. That step is calculated in our DFT code, and is taken to be the same in VASP."}, "notes": ["Charges from +2 to −2 were calculated, in a supercell of 80 atoms whose images lie 12.1 Å apart. There, at one mean-value k-point, away from Γ, VASP relaxed 13 defect structures with PBEsol, and then, with r²SCAN, the best at each charge that the defect held. A relaxation stops, often at its first step in the second functional, once it is predicted to gain under 4 meV more in the first or 8 meV in the second, and that gain is counted. One that runs out of steps may have up to 50 meV left. The size correction (after Kumagai and Oba) uses a static permittivity of 16.7 to 18.4 by axis.", "The 4f electrons of Pm are held in the core, so any band edge, level or trapping that they would bring is left out.", "An electron that might trap itself beside it wasn't sought. Only the nearest neighbours are listed, so longer bonds may be left out."], "caution": "Some of these results are doubtful; see the notes after them.", "structure": {"cell": {"a": 8.502, "b": 6.027, "c": 6.167}, "sites": [["Ir", "8d", 0.1078, 0.2493, 0.0297], ["S", "4c", 0, 0.5452, 0.25], ["S", "8d", 0.1502, 0.1093, 0.391]], "relaxed_in": "r²SCAN", "starting_structure": "a calculated one from the Materials Project"}, "values": {"host_band_gap_eV": 1.59, "stable_charges": [0], "transition_levels": []}, "ground_state": {"method": "r²SCAN", "program": "our DFT code", "energy_above_hull_meV_per_atom": 0, "magnetic_order": "none"}, "notes_on_the_results": {"notes": ["VASP then ran DD-RSH-CAM on three of the defect's structures and on the perfect cell, with the atoms held. Those are the states that were stable in r²SCAN or might become so, and the hybrid hasn't tested any other charge. The valence-band top is the perfect cell's highest level, moved by DD-RSH-CAM's own step from its k-point to the true top, and the gap of 1.6 eV is DD-RSH-CAM's by our DFT code. These values leave out spin–orbit coupling, which narrows the ground state's gap by 0.04 eV. The step from the perfect cell's highest filled level to the valence-band top is 0.36 eV, by two DD-RSH-CAM runs in our DFT code on r²SCAN's structures: the perfect supercell at its one k-point, and the crystal's own cell on a k-mesh. Having only one k-point shifts that level, usually downwards through the exact exchange, and counting the step from it cancels that error. DD-RSH-CAM's share of exact exchange falls from 100% at short range to 6% at long range, which is the inverse of the crystal's electronic permittivity, and is half way between at 0.3 Å. Where a band edge is made of d levels whose shell isn't full, DD-RSH-CAM's gap can be far too wide: by 1 to 3 eV in the monoxides from MnO to NiO (Liu et al., 2020, J. Phys.: Condens. Matter 32, 015502). In our tests it is 0.7 eV too wide in TiO₂, whose shell is empty, and in LiCoO₂, whose cobalt has no moment, it is 6.5 eV where HSE06 gives 4.2.", "The defect is neutral at every Fermi level, with no level found in the gap. No positive state was found to be stable in the gap (though the crossing (+1/0) lies only 0.04 eV inside the valence band). No negative state was found to be stable in the gap.", "Counting from the valence-band top, the study from r²SCAN's energies, in HSE06's gap of 1.8 eV, has no level in the gap.", "At a charge of 0, it has 6 S at 2.54 to 2.86 Å, where Ir had 6 S at 2.31 to 2.42 Å, and lies 0.6 Å off the site.", "Another form of this crystal is 1 meV per atom lower, so this one may be unstable to a distortion that this supercell can't hold.", "The remaining notes are on the crystal's structure and ground state.", "At its size, the gap in r²SCAN is typically 20 to 40% too narrow, by our tests, and can be under half the real one."]}, "run_times": {"this_property": ["Our DFT code, r²SCAN DFPT permittivity and Born charges with their ground state (20 atoms, 72 k-points, further k-points of its own for the field's response): 71 s on 16 vCPUs (AMD EPYC).", "Our DFT code, RPA@r²SCAN dielectric matrix at one q-point with its ground state (20 atoms, 2 k-points, 1,318 empty bands, 150 eV screening cutoff): 34 s on 16 vCPUs (AMD EPYC).", "Our DFT code, DD-RSH-CAM single point (20 atoms, 64 k-points): 4.1 min on 16 vCPUs (AMD EPYC).", "Our DFT code, DD-RSH-CAM's screened stand-in single point with band energies (20 atoms, 64 k-points, bands at 3 k-points): 6.2 min on 16 vCPUs (AMD EPYC).", "Our DFT code, r²SCAN single point (20 atoms, 36 k-points): 16 s on 4 vCPUs (AMD EPYC).", "Our DFT code, HSE06 single point with band energies (20 atoms, 64 k-points, bands at 3 k-points): 4.0 min on 16 vCPUs (AMD EPYC).", "Our DFT code, r²SCAN single point with band energies (20 atoms, 64 k-points, bands at 4 k-points): 18 s on 4 vCPUs (AMD EPYC).", "Our DFT code, r²SCAN DFPT Γ-point phonons, permittivity and Born charges with their ground state (20 atoms, 72 k-points, further k-points of its own for the field's response): 2.4 min on 16 vCPUs (AMD EPYC).", "pydefect, finite-size charge corrections, 16 runs: 2 to 3 s each on 4 vCPUs, summing to 44 s.", "Our DFT code, DD-RSH-CAM single point of the perfect supercell for the step to the valence-band top (80 atoms, 1 k-point): 42 s on 16 vCPUs (Intel Xeon).", "Our DFT code, DD-RSH-CAM single point with band edges for the step to the valence-band top (20 atoms, 48 k-points): 46 s on 16 vCPUs (Intel Xeon).", "Its runs, timed or not, include those on the perfect crystal, and the semilocal search for the defect's structures."]}}